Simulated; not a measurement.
{"formula": "V2WMoC3", "space_group": "Cm", "property": "optical response and colour of a metal", "method": {"name": "r²SCAN", "program": "dft", "known_error": "In our tests on 21 metals, its reflectance near 633 nm missed the measured one by 4 percentage points in the median, but by 19 to 28 in copper, TiN and AuAl₂, and in an earlier test by 38 in VN."}, "notes": ["The spectrum is that of independent particles, without local fields or spin–orbit coupling. The free electrons' damping isn't calculated, but taken as 0.1 eV. The transitions between bands are smeared by 0.1 eV, and their lifetimes, which would smooth peaks and dips, are left out.", "A reflectance is a flat surface's at normal incidence, and the colour is that of its mirror reflection in daylight. They and ε are means over polarisations. The film is free-standing and has that mean ε, and the sunlight is AM1.5G. The sphere is far smaller than the wavelength, and a value for a range is a mean over photon energy.", "The lowest plasmon is taken as the first energy at which ε₁ rises through zero with an ε₂ under 2, or under 5 if that zero is sharp."], "structure": {"cell": {"a": 9.765, "b": 2.971, "c": 5.154, "beta": 99.07}, "sites": [["V", "2a", 0, 0, 0], ["V", "2a", 0.256, 0, 0.7714], ["W", "2a", 0.5015, 0, 0.5131], ["Mo", "2a", 0.7526, 0, 0.2531], ["C", "2a", 0.3764, 0, 0.1269], ["C", "2a", 0.6272, 0, 0.8828], ["C", "2a", 0.8791, 0, 0.6428]], "relaxed_in": "r²SCAN", "starting_structure": "a calculated one from the Open Quantum Materials Database"}, "values": {"unscreened_plasma_energy_of_free_electrons_eV": 4.22, "least_unscreened_plasma_energy_over_polarisations_eV": 3.5, "polarisation_of_plasmon_and_onset": "in the direction in which the crystal conducts best", "lowest_plasmon_eV": null, "interband_onset_eV": null, "reflectance_percent": {"450 nm": 52, "550 nm": 53, "633 nm": 54, "650 nm": 55}, "permittivity_at_633_nm": {"ε1": 0.78, "ε2": 22}, "interband_ε2": {"0.5 eV": 68, "0.75 eV": 51, "1 eV": 52, "1.25 eV": 40, "1.5 eV": 31, "2 eV": 21, "3 eV": 17, "5 eV": 12}, "colour_CIELAB": {"L*": 78, "a*": 0, "b*": 1, "C*": 1}, "sunlight_absorbed_by_an_opaque_piece_percent": 40, "daylight_through_a_10_nm_film_percent": 21, "width_of_hyperbolic_range_eV": 0.0, "absorption_of_a_small_sphere_in_water_um2_per_um3": {"400 to 700 nm": 12, "700 to 1350 nm": 4.2}, "mean_interband_ε2_from_800_to_2500_nm": 47}, "ground_state": {"method": "r²SCAN", "program": "dft", "energy_above_hull_meV_per_atom": 95, "magnetic_order": "none"}, "notes_on_the_results": {"notes": ["The free electrons' plasma energy is 4.22 eV (5.2 along b, 3.7 at 48° from a and 3.5 at 39° from c). The plasmon is given for light polarised in the direction in which the crystal conducts best. That polarisation's ε₁ first rises through zero at 1.64 eV, but with an ε₂ of 30 that is too damped to count as a plasmon. That polarisation has no plasmon up to 24 eV.", "For light polarised in the direction in which the crystal conducts best, the ε₂ of the transitions between bands is already over 1 at 0.3 eV, the lowest energy that is looked at, so no onset is given.", "At 633 nm, by axis, ε is −0.49 + 20i at 39° from a, 0.45 + 27i along b and 2.4 + 18i at 48° from c. Depending on the polarisation, the reflectance runs from 49 to 58%, a contrast of 9 points.", "The absorption of a small sphere of it in water has no strong, clear peak between 0.5 and 5 eV, but rises to 39 μm² per μm³ by 5 eV. The sphere's plasmon needs ε₁ near −3.5 and a small ε₂.", "From 2.16 eV to 4.24 eV, ε₁ is negative for one polarisation and positive for another, and that is the widest of several such stretches. But to count as hyperbolic it has to be larger in size than ε₂ in both, and no such range is 0.05 eV wide. Within that stretch it comes nearest at 2.89 eV, where ε is −4.7 + 17i along b and 5.2 + 18i at 49° from a."]}, "run_times": {"this_property": ["r²SCAN single point with independent-particle optics (7 atoms, 900 k-points, 450-point k-mesh for the optics, 81 bands, k·p interpolation between the k-points): 2.2 min on 4 vCPUs (Intel Xeon)."]}}